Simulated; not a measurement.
{"formula": "SrCrF4", "space_group": "I4/mcm", "property": "band gap", "method": {"name": "HSE06, without phonons or spin–orbit coupling", "program": "dft", "known_error": "In our tests on 44 magnetic insulators of 3d metals, HSE06 missed the measured gap, mostly an edge of absorption, by 0.7 eV on average, and was usually too wide."}, "notes": ["The least direct gap is taken within one spin.", "Excitations within a partly filled d shell can absorb light far below this gap.", "Coordinates of k are in the reciprocal axes of the conventional cell.", "The remaining notes are on the crystal's structure and ground state.", "r²SCAN+U can choose the wrong magnetic order, or give one to a crystal that really has none."], "caution": "The crystal's structure or ground state is in some doubt; see the notes after the results.", "values": {"band_gap_eV": 4.35, "gap_type": "between opposite spins", "valence_top_at": "zone-boundary point k = (0.5, 0.5, 0)", "conduction_bottom_at": "Γ", "least_direct_gap_eV": 4.97, "least_direct_gap_at": "Γ", "sizes_of_the_largest_moments_within_atomic_spheres_μB": {"Cr": 3.09}}, "structure": {"cell": {"a": 5.688, "c": 10.876}, "sites": [["Sr", "4a", 0, 0, 0.25], ["Cr", "4d", 0, 0.5, 0], ["F", "16l", 0.176, 0.676, 0.126]], "relaxed_in": "r²SCAN+U (U = 1 eV on Cr)", "starting_structure": "a measured one from the Crystallography Open Database"}, "ground_state": {"method": "r²SCAN+U", "program": "dft", "energy_above_hull_meV_per_atom": 0, "band_gap_eV": 3.21, "magnetic_order": "ferromagnetic", "kind_of_order_is_decided_in_this_method": false}, "notes_on_the_results": {"notes": ["The valence top is in the majority spin, and the conduction bottom in the other.", "The remaining notes are on the crystal's structure and ground state.", "Learned potentials relaxed some other structures of this formula and put them higher, and DFT didn't calculate them, so one may still be lower.", "The lowest calculated mixture of competing phases rests on the fitted energy of Cr, with which that metal's compounds are usually off by 0.1 eV for each of its atoms, and seldom by over 0.3. Alloys and other metal-rich compounds of Cr are left out in r²SCAN+U, and one of them might lower the mixture.", "The magnetic order is undecided, since the lowest states are too close to rank with confidence.", "The gap depends on the order: in r²SCAN+U and on the same k-points, another state, with opposed spins and no net moment, has a gap that is 0.18 eV wider."]}, "run_times": {"this_property": ["HSE06 single point (12 atoms, 32 k-points, spin-polarised): 15 s on 16 vCPUs (AMD EPYC)."]}}